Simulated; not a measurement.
{"formula": "ZrFe4Rh", "space_group": "F-43m", "property": "plasma frequency and Fermi velocity", "method": {"name": "r²SCAN", "program": "The DFT code and BoltzTraP2 26.3.1", "known_error": "In our tests on 28 metals, its plasma frequencies missed the measured ones by 13% in the median and were mostly too high, most of all in the magnets Fe and FeSn, at 1.7 and 2.6 times the measured."}, "notes": ["BoltzTraP2 interpolated the bands from 104 irreducible k-points. The sums over the Fermi surface are at 300 K, without spin–orbit coupling. The plasma frequency is Drude's, unscreened. All electrons are taken to have one mean free path λ, which isn't calculated. Correlations that make electrons heavier are left out.", "These are the figures of the magnetic order that is given, and can change much with that order.", "The remaining notes are on the crystal's structure and ground state.", "r²SCAN puts the magnetic metals Cr, Fe and Co too low in energy beside many of their compounds, so one that has been made can seem unstable, most of all where that element is among its competing phases.", "r²SCAN can give a metal moments that are too large, or that the real one lacks, and can choose the wrong order."], "caution": "The crystal's structure or ground state is in some doubt; see the notes after the results.", "structure": {"cell": {"a": 6.908}, "sites": [["Zr", "4a", 0, 0, 0], ["Fe", "16e", 0.6245, 0.6245, 0.6245], ["Rh", "4c", 0.25, 0.25, 0.25]], "relaxed_in": "r²SCAN", "starting_structure": "a calculated one from the Alexandria database"}, "values": {"plasma_frequency_eV": 3.23, "rms_fermi_velocity_1e5_m_per_s": 2.72, "resistivity_times_mean_free_path_1e-16_ohm_m2": 15.2, "spin_polarisation_of_current_percent": 21}, "ground_state": {"method": "r²SCAN", "program": "dft", "energy_above_hull_meV_per_atom": 95, "magnetic_order": "ferromagnetic"}, "notes_on_the_results": {"notes": ["The mean plasma frequency is 2.51 eV for the majority spin and 2.03 eV for the minority spin, which add in squares. In these sums the two spins have 0.13 and 0.61 states per eV and atom, with root-mean-square velocities of 5.07 and 1.88 × 10⁵ m/s. With one relaxation time, the current's spin polarisation is 21%, in favour of the majority spin.", "The remaining notes are on the crystal's structure and ground state.", "The ground state leaves out spin–orbit coupling, which is strong on Rh, and can change or remove the moments, and with them the order and any gap."]}, "run_times": {"this_property": ["r²SCAN single point with band energies, 2 runs (6 atoms, 10×10×10 k-mesh, spin-polarised): 21 s (bands at 45 k-points) and 25 s (bands at 104 k-points) on 4 vCPUs.", "r²SCAN single point with band energies (6 atoms, 10×10×10 k-mesh, bands at 320 k-points, spin-polarised): 21 s on 16 vCPUs (AMD EPYC).", "BoltzTraP2, band interpolation and Boltzmann transport, 2 runs (6 atoms, 9 bands): 11 s (104 irreducible k-points) and 14 s (45 irreducible k-points) on 4 vCPUs (AMD EPYC).", "Together these used 10 vCPU-minutes."]}}